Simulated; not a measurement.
{"material": "amorphous SiO₂/largely crystalline HfO₂ with an oxide layer of 75% Ce and 25% Ac", "family": "dipole layers between amorphous silica and largely crystalline hafnia", "design": {"dopant": "Ac", "codopant": "Ce", "share": 75}, "added_cations_1e14_per_cm2": {"Ac": 1.81, "Ce": 5.44}, "method": "Learned potentials made this structure. NEP89 quenched the two films, and PET-MAD relaxed them, and then, with every mass set to 25 u, melted the middle of the stack at 5000 K, held it at 3200 K for 4.5 ps, cooled it to 1400 K in 9 ps and then to 100 K, and relaxed it. r²SCAN at 500 eV (PAW, Γ point, dipole correction) then relaxed it for up to 12 steps, towards 0.12 eV/Å. Atoms tagged 0 stayed where the potentials put them, and those tagged 2 moved as one body. The undoped stacks' and crystalline oxides' values were calculated beforehand in the DFT code, with the same PAW files. A threshold shift is the vacuum step of a blank, which is the same stack with a layer of HfO₂, less this stack's.", "check_against_measurements": "This method missed its check: for six elements, differences between mean shifts were 0.32 V off, where 0.25 was allowed and predicting no change gives 0.44. That supports a large change's direction, and not its size. The other quantities are unchecked. No measured shift was compared for Ac. No measured shift was compared for Ce.", "limits": "There is no silicon channel, gate metal or fixed charge, and the layer was put at the interface by hand. The potentials have no explicit long-range electrostatics. PET-MAD's energies favour large dipoles more than r²SCAN's do, so it probably exaggerates differences between layers. The slab's free faces can set its gap. The melt's height is fixed by an assumed volume for each oxide, which the added thickness mostly repeats.", "note": "This is one small glass. Its step scatters from glass to glass by 0.6 to 1.2 V, depending on the layer, so only the mean of many is a prediction. A state's shares are as the DFT code divides it among the atoms, and another division would give other shares.", "zero_of_the_shifts": "The blank only adds HfO₂ to HfO₂, which should shift nothing, yet its vacuum step lies 0.26 ± 0.05 V from that of the stack with no layer, for an unknown cause. So the zero of these shifts is unsure by about that much, and those from the blank were mostly more negative than the measured ones.", "threshold_shift_of_all_cells_V": {"mean": -0.595, "standard_error": 0.069, "cells": 121, "mean_from_the_stack_with_no_layer": -0.328}, "r2SCAN": {"vacuum_step_hafnia_less_silica_eV": -1.389, "slab_gap_eV": 1.653, "highest_filled_state_shares": {"O": 0.95, "Si": 0.0, "Hf": 0.04, "Ce": 0.0, "Ac": 0.0}, "lowest_empty_state_shares": {"O": 0.03, "Si": 0.0, "Hf": 0.0, "Ce": 0.97, "Ac": 0.0}, "threshold_shift_V": 0.244, "largest_force_left_eV_per_angstrom": 0.083, "dopants": {"Ac": {"effective_coordination_number": 5.55, "oxygen_bond_angstrom": 2.538, "share_of_its_oxygens_on_Si": 0.55, "share_of_its_oxygens_on_Hf": 0.36}, "Ce": {"effective_coordination_number": 4.92, "oxygen_bond_angstrom": 2.205, "share_of_its_oxygens_on_Si": 0.32, "share_of_its_oxygens_on_Hf": 0.61}}, "Si_O_Si_bridges": 42, "oxygens_on_one_Si": 12, "O_O_bonds": 0}, "structure_from_the_learned_potentials": {"cell_angstrom": [10.5, 10.5, 29.0], "elements": "O O O O O O O O O Si O O Si Si O Si Si Si O O O O O O O Si O O O O O Si O O O O O O O O O O Si Si Si O Si O O O Si O O O Si Si O O Si Si Si O Si O Si Si O O Si O Si Si O Hf O O Hf Hf Hf O O Hf Hf O O O O Hf O O O O Hf Hf Hf Hf Hf O O O O Hf Hf O O O Hf O Hf O O O Hf Hf O O Hf O O Hf O Hf O O O Hf Hf O O O O O O Hf O O O O O O O O O O O O Ce O Ce O Ac O O O Ce O O Ce O O O Ac O O Ce O Ce", "tags": "01101110110101000101001000100111001000011100110111111101000100000100111121112212122111121122111111222112222212221121222222121221111122122212111111111111111111111111111", "positions_angstrom": [[2.528, 2.356, 7.547], [0.615, 1.28, 12.138], [9.626, 0.612, 10.057], [9.384, 2.866, 5.274], [3.074, 0.5, 11.251], [6.291, 7.389, 14.596], [2.577, 6.094, 12.879], [5.701, 1.542, 7.932], [5.208, 1.829, 10.427], [2.436, 8.503, 9.362], [9.777, 0.232, 5.544], [0.22, 6.287, 11.398], [1.121, 2.605, 8.321], [9.56, 1.26, 11.518], [4.651, 5.591, 5.004], [5.046, 5.304, 8.159], [5.757, 1.38, 6.319], [10.128, 9.706, 9.456], [10.267, 6.33, 7.36], [9.128, 4.929, 9.621], [6.161, 8.542, 7.662], [0.676, 4.146, 8.164], [7.119, 10.409, 16.59], [8.3, 8.687, 5.992], [2.06, 7.514, 8.145], [2.782, 2.344, 5.928], [6.114, 8.671, 10.409], [6.246, 7.569, 5.219], [6.214, 5.723, 7.127], [1.256, 9.643, 9.408], [3.911, 9.055, 9.034], [9.797, 7.602, 11.774], [2.756, 3.814, 5.24], [6.211, 10.37, 5.845], [7.509, 2.769, 9.58], [10.495, 1.789, 7.48], [9.468, 9.701, 7.998], [2.093, 6.323, 5.835], [4.251, 1.66, 5.706], [2.442, 7.686, 10.761], [1.399, 2.243, 9.87], [9.581, 8.535, 10.449], [6.706, 8.83, 6.165], [8.045, 3.649, 5.861], [2.754, 6.743, 16.303], [7.323, 4.666, 11.545], [3.29, 5.213, 5.823], [9.236, 2.876, 11.456], [8.595, 0.495, 12.516], [4.924, 6.636, 9.086], [4.304, 1.536, 11.71], [5.359, 4.01, 9.037], [5.149, 4.17, 14.097], [8.306, 2.467, 17.892], [1.117, 7.121, 6.874], [8.266, 3.871, 10.529], [1.428, 1.684, 5.28], [7.371, 4.934, 5.032], [9.78, 4.975, 8.126], [1.936, 1.688, 11.283], [6.162, 5.963, 5.521], [6.855, 2.518, 5.884], [9.676, 9.382, 6.428], [8.59, 4.231, 7.3], [10.389, 1.69, 5.848], [5.35, 8.239, 9.067], [3.717, 4.89, 7.353], [0.492, 8.458, 6.182], [5.171, 8.287, 15.385], [8.442, 7.514, 12.599], [5.953, 2.526, 9.195], [1.636, 6.954, 11.956], [3.405, 9.182, 23.996], [3.406, 4.428, 18.436], [5.252, 8.614, 16.99], [2.941, 7.405, 17.776], [1.656, 2.781, 23.565], [1.657, 8.03, 23.563], [1.638, 1.501, 16.447], [6.908, 6.741, 23.932], [2.025, 2.882, 18.022], [3.405, 5.366, 22.465], [5.156, 8.029, 23.564], [4.999, 3.019, 17.985], [1.894, 8.786, 19.492], [2.053, 0.386, 18.274], [4.802, 8.694, 19.563], [10.41, 0.116, 22.465], [5.151, 5.601, 18.283], [6.756, 0.298, 20.238], [10.404, 3.932, 23.989], [5.155, 9.496, 22.176], [1.784, 1.748, 19.86], [5.048, 1.704, 19.824], [5.314, 6.831, 19.86], [0.198, 9.718, 18.639], [8.916, 0.772, 16.564], [10.461, 1.274, 17.816], [10.407, 6.742, 23.932], [3.407, 1.492, 23.938], [1.657, 4.245, 22.174], [6.602, 9.624, 18.417], [3.474, 9.373, 18.247], [8.658, 9.5, 22.172], [1.658, 1.519, 21.984], [8.659, 6.771, 21.978], [8.656, 2.779, 23.558], [10.407, 9.184, 23.99], [8.641, 1.538, 19.803], [6.903, 3.93, 23.985], [5.153, 1.517, 21.978], [6.907, 1.49, 23.929], [8.688, 6.63, 19.822], [1.523, 6.832, 19.797], [5.156, 6.768, 21.98], [8.604, 10.312, 18.641], [5.154, 2.78, 23.559], [8.656, 4.249, 22.17], [8.662, 1.52, 21.976], [10.406, 5.365, 22.463], [1.659, 6.767, 21.98], [6.906, 0.114, 22.463], [10.042, 9.372, 16.668], [3.406, 3.933, 23.991], [8.36, 4.688, 14.51], [6.905, 5.366, 22.463], [3.406, 0.115, 22.469], [10.414, 5.631, 20.407], [8.054, 1.945, 15.129], [2.402, 10.027, 16.026], [7.156, 7.812, 19.173], [3.412, 0.482, 20.375], [1.659, 9.494, 22.172], [8.658, 8.032, 23.56], [6.881, 2.787, 19.98], [3.406, 6.74, 23.935], [10.406, 1.491, 23.935], [5.154, 4.247, 22.169], [1.265, 7.118, 15.76], [6.907, 9.182, 23.989], [5.203, 9.662, 14.529], [3.414, 5.851, 20.206], [3.423, 3.053, 20.054], [6.902, 5.55, 20.348], [10.364, 2.827, 19.92], [4.958, 0.429, 18.193], [6.831, 4.142, 18.303], [3.097, 5.145, 16.328], [3.014, 4.23, 14.084], [1.002, 3.816, 13.551], [6.753, 9.422, 12.521], [10.136, 7.847, 19.195], [10.499, 0.328, 20.346], [0.278, 3.259, 16.074], [0.86, 9.059, 14.988], [5.258, 1.152, 12.904], [0.648, 8.197, 12.686], [6.877, 5.513, 13.509], [3.091, 2.709, 11.991], [1.541, 5.349, 18.44], [3.744, 7.485, 15.226], [5.476, 1.435, 15.379], [8.657, 5.359, 18.245], [0.122, 0.846, 15.124], [9.735, 2.964, 14.149], [3.122, 2.289, 15.331], [10.418, 3.919, 18.056]]}, "structure_after_r2SCAN": {"cell_angstrom": [10.5, 10.5, 29.0], "elements": "O O O O O O O O O Si O O Si Si O Si Si Si O O O O O O O Si O O O O O Si O O O O O O O O O O Si Si Si O Si O O O Si O O O Si Si O O Si Si Si O Si O Si Si O O Si O Si Si O Hf O O Hf Hf Hf O O Hf Hf O O O O Hf O O O O Hf Hf Hf Hf Hf O O O O Hf Hf O O O Hf O Hf O O O Hf Hf O O Hf O O Hf O Hf O O O Hf Hf O O O O O O Hf O O O O O O O O O O O O Ce O Ce O Ac O O O Ce O O Ce O O O Ac O O Ce O Ce", "tags": "01101110110101000101001000100111001000011100110111111101000100000100111121112212122111121122111111222112222212221121222222121221111122122212111111111111111111111111111", "positions_angstrom": [[2.528, 2.356, 7.547], [0.664, 1.351, 12.161], [9.674, 0.646, 10.065], [9.384, 2.866, 5.274], [3.098, 0.579, 11.335], [6.293, 7.631, 14.524], [2.606, 6.313, 12.895], [5.701, 1.542, 7.932], [5.19, 1.823, 10.376], [2.443, 8.553, 9.316], [9.777, 0.232, 5.544], [0.235, 6.368, 11.41], [1.121, 2.605, 8.321], [9.622, 1.282, 11.53], [4.651, 5.591, 5.004], [5.046, 5.304, 8.159], [5.757, 1.38, 6.319], [10.157, 9.745, 9.436], [10.267, 6.33, 7.36], [9.132, 4.94, 9.62], [6.161, 8.542, 7.662], [0.676, 4.146, 8.164], [7.095, 10.683, 16.482], [8.3, 8.687, 5.992], [2.06, 7.514, 8.145], [2.782, 2.344, 5.928], [6.1, 8.656, 10.39], [6.246, 7.569, 5.219], [6.214, 5.723, 7.127], [1.281, 9.707, 9.343], [3.919, 9.085, 8.98], [9.783, 7.674, 11.745], [2.756, 3.814, 5.24], [6.211, 10.37, 5.845], [7.521, 2.76, 9.586], [10.495, 1.789, 7.48], [9.468, 9.701, 7.998], [2.093, 6.323, 5.835], [4.251, 1.66, 5.706], [2.44, 7.791, 10.743], [1.409, 2.262, 9.868], [9.602, 8.564, 10.398], [6.706, 8.83, 6.165], [8.045, 3.649, 5.861], [2.707, 7.04, 16.174], [7.366, 4.654, 11.571], [3.29, 5.213, 5.823], [9.279, 2.894, 11.427], [8.685, 0.518, 12.55], [4.902, 6.639, 9.078], [4.32, 1.662, 11.697], [5.386, 4.022, 9.04], [5.183, 4.446, 14.06], [8.25, 2.823, 17.775], [1.117, 7.121, 6.874], [8.279, 3.872, 10.521], [1.428, 1.684, 5.28], [7.371, 4.934, 5.032], [9.78, 4.975, 8.126], [1.967, 1.774, 11.292], [6.162, 5.963, 5.521], [6.855, 2.518, 5.884], [9.676, 9.382, 6.428], [8.59, 4.231, 7.3], [10.389, 1.69, 5.848], [5.339, 8.24, 9.05], [3.717, 4.89, 7.353], [0.492, 8.458, 6.182], [5.159, 8.532, 15.3], [8.412, 7.571, 12.536], [5.968, 2.533, 9.179], [1.626, 7.098, 11.946], [3.318, 9.556, 23.874], [3.321, 4.777, 18.344], [5.23, 8.88, 16.896], [2.864, 7.716, 17.644], [1.569, 3.155, 23.443], [1.57, 8.404, 23.441], [1.592, 1.804, 16.363], [6.821, 7.115, 23.81], [1.947, 3.221, 17.921], [3.318, 5.74, 22.343], [5.069, 8.403, 23.442], [4.92, 3.355, 17.915], [1.826, 9.118, 19.359], [1.977, 0.733, 18.186], [4.727, 9.041, 19.425], [10.323, 0.49, 22.342], [5.067, 5.938, 18.174], [6.654, 0.644, 20.112], [10.317, 4.306, 23.867], [5.068, 9.87, 22.054], [1.708, 2.112, 19.754], [4.969, 2.035, 19.696], [5.232, 7.187, 19.741], [0.122, 10.055, 18.548], [8.866, 1.083, 16.446], [10.39, 1.6, 17.69], [10.32, 7.116, 23.81], [3.32, 1.866, 23.816], [1.57, 4.619, 22.052], [6.527, 9.944, 18.307], [3.386, 9.704, 18.099], [8.571, 9.874, 22.05], [1.571, 1.893, 21.862], [8.572, 7.145, 21.855], [8.569, 3.153, 23.436], [10.32, 9.557, 23.867], [8.564, 1.898, 19.678], [6.816, 4.304, 23.863], [5.066, 1.891, 21.856], [6.82, 1.864, 23.806], [8.61, 6.963, 19.705], [1.434, 7.172, 19.68], [5.069, 7.142, 21.858], [8.53, 10.666, 18.547], [5.067, 3.154, 23.437], [8.568, 4.622, 22.048], [8.575, 1.894, 21.854], [10.319, 5.739, 22.341], [1.572, 7.141, 21.858], [6.819, 0.488, 22.341], [9.987, 9.667, 16.574], [3.319, 4.307, 23.869], [8.444, 4.979, 14.389], [6.818, 5.739, 22.341], [3.319, 0.489, 22.347], [10.329, 5.975, 20.286], [8.036, 2.258, 15.028], [2.362, 10.279, 15.996], [7.079, 8.15, 19.075], [3.337, 0.836, 20.254], [1.572, 9.868, 22.05], [8.57, 8.406, 23.438], [6.808, 3.133, 19.87], [3.319, 7.114, 23.813], [10.32, 1.865, 23.813], [5.067, 4.621, 22.047], [1.233, 7.42, 15.58], [6.82, 9.555, 23.866], [5.168, 9.896, 14.443], [3.328, 6.205, 20.092], [3.343, 3.408, 19.961], [6.822, 5.895, 20.221], [10.276, 3.175, 19.775], [4.881, 0.759, 18.035], [6.745, 4.482, 18.196], [3.02, 5.435, 16.234], [2.989, 4.433, 14.021], [1.039, 3.991, 13.359], [6.71, 9.569, 12.465], [10.058, 8.19, 19.096], [10.422, 0.681, 20.232], [0.29, 3.545, 15.924], [0.793, 9.381, 14.892], [5.318, 1.388, 12.876], [0.612, 8.327, 12.642], [6.856, 5.729, 13.424], [3.118, 2.847, 11.921], [1.451, 5.686, 18.329], [3.746, 7.725, 15.126], [5.458, 1.687, 15.323], [8.586, 5.691, 18.125], [0.103, 1.115, 15.029], [9.722, 3.243, 14.0], [3.089, 2.547, 15.259], [10.342, 4.257, 17.893]]}, "run_times": ["melt and quench of 2 cells with the learned potential PET-MAD, 64 runs (167 atoms): 2,176 to 5,663 s each on 4 vCPUs (AMD EPYC, Intel Xeon).", "r²SCAN relaxation, 126 runs (167 atoms): 623 to 8,731 s each on 16 vCPUs (AMD EPYC, Intel Xeon).", "HSE06 single point, 4 runs (167 atoms): 1,169 to 1,828 s each on 16 vCPUs (AMD EPYC, Intel Xeon).", "r²SCAN relaxation, with no result as it passed its time limit: 21,604 s on 16 vCPUs (Intel Xeon)."]}